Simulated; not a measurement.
{"formula": "Y8SiBi3Te4", "space_group": "R-3m", "property": "relaxed structure and formation energy", "method": {"name": "r²SCAN+rVV10", "program": "our DFT code"}, "notes": ["The values with spin–orbit coupling rest on a further run, with no atom moved. All the others leave it out. In our tests on six compounds, our DFT code and VASP differed by 0.01 eV per atom on average in the coupling's effect on the formation energy.", "The hull is built from a list of measured and predicted phases of these elements, in the same method. Most of those were relaxed by a learned potential and then loosely by DFT, which in a few left the potential's cell as it was.", "In our tests the cohesive energies of 22 transition metals missed by 0.4 eV per atom on average, and a compound carries its elements' errors in proportion.", "Without spin–orbit coupling, which lowers free atoms of Tl, Pb, Bi and Po, the cohesive energy is too high.", "The states at the Fermi level are averaged over about 0.1 eV.", "A label such as Y1 counts that element's sites, in the structure's order.", "The formation energy is relative to hcp Y (ferromagnetic in r²SCAN+rVV10, unlike the real metal; the moments lower that metal by about 40 meV per Y atom), diamond Si, rhombohedral Bi and trigonal Te.", "Our list of phases has no other structure of this formula, so none was compared."], "structure": {"cell": {"a": 8.738, "c": 21.351}, "sites": [["Y", "6c", 0, 0, 0.2514], ["Y", "18h", 0.1573, 0.8427, 0.0776], ["Si", "3a", 0, 0, 0], ["Bi", "9e", 0.5, 0, 0], ["Te", "3b", 0, 0, 0.5], ["Te", "9d", 0.5, 0, 0.5]], "relaxed_in": "r²SCAN+rVV10", "before_relaxation": {"source": "a guess, made by putting other elements into a known structure and scaling its cell", "space_group": "R-3m", "cell": {"a": 8.681, "c": 21.771}, "sites": [["Y", "6c", 0, 0, 0.2586], ["Y", "18h", 0.166, 0.834, 0.0749], ["Si", "3a", 0, 0, 0], ["Bi", "9e", 0.5, 0, 0], ["Te", "3b", 0, 0, 0.5], ["Te", "9d", 0.5, 0, 0.5]]}}, "values": {"formation_energy_eV_per_atom": -1.367, "energy_above_hull_meV_per_atom": 19, "cohesive_energy_eV_per_atom": 4.94, "band_gap_eV": 0.0, "states_at_fermi_level_per_eV_per_atom": 0.39, "unenhanced_sommerfeld_coefficient_mJ_per_K2_per_mol_of_atoms": 0.91, "density_g_per_cm3": 6.62, "volume_Å3_per_atom": 29.41, "magnetic_order": "none", "formation_energy_with_spin_orbit_eV_per_atom": -1.353, "band_gap_with_spin_orbit_eV": 0.0, "states_at_fermi_level_with_spin_orbit_per_eV_per_atom": 0.39, "dimensions_of_bonding": 3, "is_polar": false, "nearest_neighbours_Å": {"Y–Si": 2.9, "Y–Bi": 3.07, "Y–Te": 3.1}, "neighbours": {"Y1": "3 Bi at 3.07 Å and 3 Te at 3.10 Å", "Y2": "1 Si at 2.90 Å, 2 Bi at 3.08 Å and 3 Te (2 at 3.10 and 1 at 3.27 Å)", "Si": "6 Y at 2.90 Å [octahedron]", "Bi": "6 Y (2 at 3.07 and 4 at 3.08 Å) [octahedron, angles 83 to 97°]", "Te1": "6 Y at 3.27 Å [TeY₆ octahedron]", "Te2": "6 Y at 3.10 Å [TeY₆ octahedron, angles 83 to 97°]"}, "lowest_mixture_of_other_formulas": [{"formula": "Y4Bi3Te", "space_group": "I4/mmm", "share_of_atoms": 0.5, "formation_energy_eV_per_atom": -1.272, "structure_is_from": "Alexandria"}, {"formula": "Y6SiTe5", "space_group": "C2/m", "share_of_atoms": 0.25, "formation_energy_eV_per_atom": -1.538, "structure_is_from": "Alexandria"}, {"formula": "Y3SiTe2", "space_group": "Fddd", "share_of_atoms": 0.25, "formation_energy_eV_per_atom": -1.46, "structure_is_by_analogy": true}], "energy_above_that_mixture_meV_per_atom": 19}, "notes_on_the_results": {"notes": ["DFT reaches this structure both by itself and after a learned potential has taken the relaxation's first steps. No distortion of lower symmetry was looked for, except any that an order of spins or orbitals brings, so the crystal may be unstable against one.", "Through its 3 Te, each Y shares edges with 3 Y, and corners with 9 Y (Y–Te–Y 83 to 180°). That count leaves out Si and Bi.", "No lower state came from starting with parallel spins."], "on_the_method": {"known_error": "On compounds with a large volume per atom in our tests, it missed measured formation enthalpies by 0.06 eV per atom and volumes by 1.7% on average. Its competing phases and elements may have used any of our builds. Put on one zero, their energies agreed within 0.13 meV per atom in nine of ten, but about one magnetic run in fifty ended in another state."}}, "run_times": {"relaxation_and_ground_state": ["The learned potential PET-MAD, first guess at the structure, which DFT may not use (16 atoms): 9 s on 4 vCPUs (AMD EPYC).", "Our DFT code, r²SCAN+rVV10 single point, 3 runs (16 atoms): from 21 s (4×4×4 k-mesh, light settings) to 44 s (3×3×3 k-mesh, spin-polarised) on 4 vCPUs (Intel Xeon), summing to 1.8 min.", "Our DFT code, r²SCAN+rVV10 single point, 3 runs (16 atoms): from 12 s (4×4×4 k-mesh, spin-polarised, light settings) to 27 s (8×8×8 k-mesh) on 16 vCPUs (Intel Xeon), summing to 56 s.", "Our DFT code, r²SCAN+rVV10 relaxation, 2 runs (16 atoms): 8 s (3×3×3 k-mesh, 4 steps) and 19 s (108 k-points, 5 steps) on 16 vCPUs (Intel Xeon).", "Our DFT code, r²SCAN+rVV10 single point with band energies (16 atoms, 98 k-points, bands at 60 k-points): 16 s on 16 vCPUs (Intel Xeon).", "Our DFT code, r²SCAN+rVV10 single point with density of states (16 atoms, 50 k-points, 400-point k-mesh for the density of states): 22 s on 16 vCPUs (Intel Xeon).", "Our DFT code, r²SCAN+rVV10+SOC single point with density of states (16 atoms, 50 k-points, 400-point k-mesh for the density of states): 50 s on 16 vCPUs (Intel Xeon).", "Together these used 53 vCPU-minutes."]}}